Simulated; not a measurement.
{"formula": "Cs5HI4", "space_group": "I4", "property": "orbital make-up of the electronic states", "method": {"name": "r²SCAN+rVV10, with Löwdin's projections of the states", "program": "our DFT code", "known_error": "In our tests on 61 crystals, our DFT code and VASP agreed within 0.05 eV on a centre and 1 point on a share nine times in ten, but another choice of orbitals often changes a share by 10 to 60% of itself, and typically moves a centre by 0.1 eV, or by 0.3 for an early metal's d and 0.7 for a metal's p."}, "notes": ["Our DFT code projects the states on free atoms' orbitals, made orthogonal by Löwdin's method, and our own script averages over energy, so counts and shares are approximate.", "A shell's centre is the mean energy of the middle 80% of its filled states, over all its element's atoms, and its marks are the means around their 10% and 90% points. Its count includes its share of the bonds, so a formally empty shell has one too.", "Energies are from the valence-band top, and states are counted down to −12 eV, or −17 for Cs 5p and I 5p. A shell may have gaps between its marks, so its centre is a mean and needn't be a level. Weight in a distant band can pull a mark far out, and the centre too.", "The shares of the highest filled and the lowest empty state are means over any states that are degenerate with them. Those within 0.3 eV can differ, since a flatter band nearby can outweigh that state.", "The empty d shell of Cs isn't projected on, so the other atoms' shares take in part of that weight.", "These states are calculated without spin–orbit coupling, which would split Cs 5p and I 5p.", "The remaining notes are on the crystal's structure and ground state.", "The gap in r²SCAN+rVV10 is typically 20 to 30% too narrow, by our tests."], "caution": "Some of these results are doubtful; see the notes after them.", "values": {"filled_shells": {"Cs 5p": {"electrons_per_atom": 6.0, "centre_eV": -8.17, "lower_mark_eV": -8.3, "upper_mark_eV": -8.1}, "H 1s": {"electrons_per_atom": 1.6, "centre_eV": -0.07, "lower_mark_eV": -0.1, "upper_mark_eV": 0.0}, "I 5p": {"electrons_per_atom": 5.8, "centre_eV": -1.65, "lower_mark_eV": -2.0, "upper_mark_eV": -1.4}}, "shares_within_0.3_eV_of_the_valence_band_top_percent": {"H 1s": 79, "I 5p": 2, "the rest": 18}, "shares_within_0.3_eV_of_the_conduction_band_bottom_percent": {"H 1s": 2, "I 5p": 1, "the rest": 97}, "shares_of_the_highest_filled_state_percent": {"H 1s": 83, "I 5p": 2, "the rest": 15}, "shares_of_the_lowest_empty_state_percent": {"the rest": 100}}, "structure": {"cell": {"a": 11.706, "c": 7.583}, "sites": [["Cs", "2a", 0, 0, 0], ["Cs", "8c", 0.0926, 0.2688, 0.4514], ["H", "2a", 0, 0, 0.4171], ["I", "8c", 0.087, 0.3046, 0.9499]], "relaxed_in": "r²SCAN+rVV10", "starting_structure": "a calculated one from the Alexandria database"}, "ground_state": {"method": "r²SCAN+rVV10", "program": "our DFT code", "energy_above_hull_meV_per_atom": 63, "magnetic_order": "none"}, "notes_on_the_results": {"notes": ["The highest energy at which Cs 5p holds most of the states is −7.99 eV, and the next band begins 5.85 eV above that.", "The rest of the states lies in shells that aren't named, such as most elements' outer s, or in no orbital, as between the atoms. At the conduction-band bottom it is so large that the named shells are a poor description. Most metals' empty p shells aren't projected on, so their neighbours' counts and shares take in part of that weight."]}, "run_times": {"this_property": ["Our DFT code, r²SCAN+rVV10 single point with density of states (10 atoms, 4×4×4 k-mesh, 9×9×9 k-mesh for the density of states): 97 s on 16 vCPUs (Intel Xeon)."]}}